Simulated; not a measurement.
{"formula": "SrCu2SiSe4", "space_group": "I222", "property": "refractive index and optical absorption", "method": {"name": "r²SCAN by independent particles, moved to HSE06's gap, without excitons, local fields, phonons or spin–orbit coupling", "program": "dft", "known_error": "In our tests on 54 crystals with direct gaps over 1.2 eV, it missed the refractive index measured below the gap by 3% on average, while Abbe numbers were about a quarter too high, and absorption near the edge was often only half the measured."}, "notes": ["The onsets share the error of HSE06's gap. In our tests on 80 compounds of Cu or Ag, HSE06 missed the measured gap by 0.35 eV on average, and was usually too narrow.", "Coordinates of k are in the reciprocal axes of the conventional cell.", "The remaining notes are on the crystal's structure and ground state.", "r²SCAN puts Cu's and Ag's filled d levels too high, so such a compound's gap is typically 0.6 to 1.1 eV too narrow, and can close."], "caution": "Some of these results are doubtful; see the notes after them.", "values": {"refractive_index_at_long_wavelengths": 2.57, "electronic_permittivity": 6.6, "refractive_index_at_589_nm": 2.79, "refractive_index_at_589_nm_by_polarisation": {"along a": 2.89, "along b": 2.78, "along c": 2.69}, "birefringence_at_long_wavelengths": 0.128, "birefringence_at_589_nm": 0.195, "abbe_number": null, "onset_of_direct_absorption_at_1_per_μm_eV": 2.32, "onset_above_band_gap_eV": 1.02, "onset_of_direct_absorption_at_10_per_μm_eV": 3.07, "direct_absorption_at_589_nm_per_μm": 0.68, "efficiency_of_an_ideal_solar_cell_0.5_μm_thick_by_direct_absorption_percent": 15.9}, "structure": {"cell": {"a": 6.501, "b": 7.235, "c": 8.02}, "sites": [["Sr", "2a", 0, 0, 0], ["Cu", "4j", 0, 0.5, 0.1636], ["Si", "2c", 0, 0, 0.5], ["Se", "8k", 0.2045, 0.1816, 0.6646]], "relaxed_in": "r²SCAN", "starting_structure": "a calculated one, made by putting other elements into a structure from the Materials Project or the Crystallography Open Database and relaxing it with the learned potential PET-OMat"}, "ground_state": {"method": "r²SCAN", "program": "dft", "energy_above_hull_meV_per_atom": 45, "magnetic_order": "none"}, "notes_on_the_results": {"notes": ["Every transition is moved up by 0.65 eV, which makes the least direct gap 1.31 eV, as in HSE06. That is also its band gap.", "The transition across r²SCAN's least direct gap, at the zone-boundary point k = (0, 0, 1), is weak: its Kane energy 2|p|²/m is 0.17 eV, as a mean over polarisations (0.00 along a, 0.00 along b and 0.51 along c). The first transition at that point whose mean Kane energy is 1 eV or more lies 1.38 eV higher.", "Direct absorption that is under 1 per μm, but can still matter in a thick piece, begins at the least direct gap of 1.31 eV.", "Some polarisation reaches 1 per μm at 1.48 eV, and at 2.67 eV all of them do, a spread of 1.18 eV. By axis, it is first reached at 2.19 eV along a, 2.67 eV along b and 1.48 eV along c.", "Up to 8 eV, the mean ε₂, smoothed, has a peak of 9.2 at 6.2 eV.", "Light of 589 nm lies above the direct gap, so the index there is the real part of a complex one, which we haven't tested and which can change fast with the wavelength. The mean index rises by 0.2181 from 656 to 486 nm, for an Abbe number of 8.2, which doesn't count, since the crystal absorbs at or near those wavelengths.", "Sunlight (AM1.5G) offers 35.7 mA/cm² above the band gap of 1.31 eV, of which a film 500 nm thick on a mirror, with no reflection at its front, absorbs 17.5. With only the radiative loss of a perfect absorber with that gap, a film's efficiency would be 15.9%.", "The remaining notes are on the crystal's structure and ground state.", "Another structure of this formula, one from our own calculations in space group Ama2, lies 42 meV per atom below the crystal."]}, "run_times": {"this_property": ["HSE06 single point (8 atoms, 96 k-points): 25 s on 16 vCPUs (AMD EPYC).", "r²SCAN single point with independent-particle optics, 2 runs (8 atoms, 192 k-points): 22 s (1 k-point for the optics, 18 empty bands) and 8.5 min (41 empty bands) on 4 vCPUs (AMD EPYC).", "Together these used 42 vCPU-minutes."]}}